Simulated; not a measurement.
{"formula": "OsBr2Cl6", "space_group": "P2_1/c", "property": "band gap", "method": {"name": "HSE06, without phonons or spin–orbit coupling", "program": "dft", "known_error": "In our one test on a magnet of a 4d or 5d metal HSE06's gap was about 2 eV wider than the measured one, and in 44 magnetic insulators of 3d metals it missed by 0.7 eV on average."}, "notes": ["Whether the gap is direct is judged in the zone of the magnetic cell, which is twice as large as the crystal's primitive cell and folds its bands.", "Spin–orbit coupling, which is left out, may change this gap.", "The remaining notes are on the crystal's structure and ground state.", "The magnetic orders were compared without spin–orbit coupling, which is strong on Os, and can change which is lowest.", "r²SCAN+rVV10 can choose the wrong magnetic order, or give one to a crystal that really has none."], "caution": "The crystal's structure or ground state is in some doubt; see the notes after the results.", "structure": {"cell": {"a": 8.017, "b": 8.474, "c": 10.085, "beta": 133.41}, "sites": [["Os", "2a", 0, 0, 0], ["Br", "4e", 0.187, 0.0807, 0.4652], ["Cl", "4e", 0.2037, 0.6073, 0.7904], ["Cl", "4e", 0.166, 0.2444, 0.142], ["Cl", "4e", 0.3019, 0.5513, 0.5284]], "relaxed_in": "r²SCAN+rVV10", "starting_structure": "a calculated one from the Alexandria database"}, "values": {"band_gap_eV": 1.55, "gap_type": "direct", "least_direct_gap_eV": 1.55, "band_gap_with_spin_orbit_eV": null}, "ground_state": {"method": "r²SCAN+rVV10", "program": "dft", "energy_above_hull_meV_per_atom": 52, "band_gap_eV": 0.68, "band_gap_with_spin_orbit_eV": 0.56, "magnetic_order": "antiferromagnetic"}, "notes_on_the_results": {"notes": ["HSE06 with spin–orbit coupling isn't set up here for magnets. The change that the coupling makes in r²SCAN+rVV10 would leave a gap of 1.42 eV, but what it does to this partly filled shell there needn't hold in HSE06.", "The remaining notes are on the crystal's structure and ground state.", "The crystal's relaxation moved far from the starting structure.", "Started from a learned potential's guess instead, DFT relaxes the crystal into another form, with space group P2_1/c and 26.76 Å³ per atom, which is 11 meV per atom lower, and which the energy above the hull doesn't count.", "The ground state's band edges weren't searched for again with spin–orbit coupling, so its gap with that may be too wide."]}, "run_times": {"this_property": ["HSE06 single point with band energies (36 atoms, 8 k-points, bands at 5 k-points, spin-polarised): 1.7 min on 32 vCPUs (Intel Xeon)."]}}